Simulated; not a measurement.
{"material": "amorphous Sb₄₃Te₅₇", "family": "infrared chalcogenide glasses", "design": {"base": "Sb", "second": "Te", "second_percent": 57, "third": null, "third_percent": 0, "fourth": null, "fourth_percent": 0}, "nominal_atomic_percent": {"Sb": 43.0, "Te": 57.0}, "method": "One cell of this glass, which learned potentials quenched from the melt and DFT then relaxed. One cell's values scatter about the glass's. The melts were cooled under a load, which was chosen to bring six trial glasses near their measured densities. So fast a quench leaves more disorder than a real glass has, and the composition may really crystallise or unmix. The cells were relaxed in r²SCAN+rVV10 at one k-point, without spin, first by VASP and then more tightly by our DFT code, which moved this cell's atoms by up to 0.05 Å. The density, the neighbours, the spectrum and HSE06's levels are our DFT code's, of the cells as it left them. The moduli, the formation energy and any dielectric constant are VASP's, of the cells as VASP had left them. A cell counts as relaxed if no force is over 0.15 eV/Å. A learned potential proposes how the ions follow a strain or a field, and directions in which it slides are pinned. That can leave one cell's modulus a fifth too high. The moduli are Voigt's averages, an upper bound. Neighbours are counted within 0.4 Å of the sum of their covalent radii but not across four-membered rings, and their means are over the atoms. The mean bond length averages each kind of bond's median. The formation energy is from the elements' crystals and molecules, whose runs had their own cutoff and k-meshes, with no correction. The electrons' responses are plain r²SCAN's. The spectrum is our DFT code's, of independent electrons on a 2×2×2 mesh, with the empty bands raised by HSE06's shift. Tauc's line is fitted where α is 100,000 to 400,000 per cm. The index is at 1550 nm, from that spectrum alone. The index leaves out the defects' absorption, below the Tauc gap or under 0.25 eV in r²SCAN. From that cut up to the foot of the range of Tauc's fit, or to 0.2 eV above the cut if that is higher, ε₂ is capped by a curve of Tauc's form, (1 − cut/E)², which is scaled to meet the spectrum there, so that ε₂ falls to zero with no step. That shape is a choice. The cut, and the share of ε₂ that the cap keeps, are the whole glass's. A nearly gapless cell's index can be a fifth from the others'. In plain r²SCAN this cell's gap is 0.30 eV at Γ, but 0.09 eV on the spectrum's mesh, so a gap at Γ overstates its band gap.", "check_against_measurements": {"summary": "Against measurements on chalcogenide films and glasses, this method's mean error, and its root-mean-square error in a change, were: density 3% low and 4% (32 cases, and 1 with no value); Young's modulus 14% low and 20% (32 cases); index 7% high and 11% (18 cases); dielectric constant κ 4% high and 24% (8 cases, and 2 with no value); Tauc gap 22% low and 29% (27 cases). Over amorphous materials of all sorts, they were 1% high and 2% for 50 bond lengths, and 1% high and 13% for 53 coordination numbers. Between like materials the Tauc gap did no better than predicting no change. There were too few cases to judge dielectric constant κ. No formation energy or thermal conductivity was compared. The check didn't have the cap on the spectrum, or our DFT code's relaxation, spectra and levels, so the errors with those are untested.", "properties": {"density": {"bar": "met", "least_change_taken_as_resolved": "10%"}, "Young's modulus": {"bar": "missed, with an error in a change of 20%, against a bar of 13% and 44% for predicting no change", "least_change_taken_as_resolved": "22%"}, "refractive index": {"bar": "missed, with an error in a change of 11%, against a bar of 3.5% and 22% for predicting no change", "least_change_taken_as_resolved": "13%"}, "mean bond length": {"bar": "missed, with an error in a change of 2.7% among films, against a bar of 2% and 22% for predicting no change", "least_change_taken_as_resolved": "4%"}, "mean coordination number": {"bar": "missed, with an error in a change of 13% (15% among films), against a bar of 10% and 69% for predicting no change", "least_change_taken_as_resolved": "17%"}}, "failed": {"Tauc gap, between like materials": "an error in a change of 29%, against a bar of 9% and 24% for predicting no change"}}, "atoms_in_the_cell": {"Sb": 42, "Te": 56}, "density_g_per_cm3": 5.848, "youngs_modulus_gpa": null, "mean_coordination": 2.633, "mean_bond_length_angstrom": 2.88, "formation_energy_ev_per_atom": 0.015, "refractive_index": 4.737, "tauc_gap_ev": 0.732, "bulk_modulus_gpa": null, "shear_modulus_gpa": null, "hse06_gap_between_levels_at_gamma_ev": 0.445, "failures": ["It gave no response to a field. As VASP had left it, its gap in r²SCAN is under 0.25 eV, which is too narrow for a finite field."], "structure_from_the_learned_potential": {"cubic_cell_side_angstrom": 14.903, "positions_angstrom": {"Sb": [[10.686, 14.849, 6.593], [11.044, 7.445, 6.574], [1.221, 13.67, 8.257], [11.714, 3.532, 0.943], [14.849, 12.534, 1.44], [7.202, 11.104, 10.537], [14.708, 6.286, 1.679], [9.192, 4.616, 12.203], [4.969, 10.425, 1.908], [12.926, 4.647, 7.848], [8.263, 9.434, 4.658], [3.043, 3.736, 14.643], [3.442, 7.987, 2.202], [6.483, 1.359, 11.173], [4.405, 11.057, 9.669], [7.592, 14.302, 3.674], [9.306, 2.845, 8.529], [1.996, 8.385, 5.475], [12.458, 0.319, 4.243], [10.119, 9.134, 10.121], [14.789, 7.582, 12.234], [8.458, 5.578, 3.07], [0.435, 11.971, 10.538], [5.866, 7.4, 13.832], [2.485, 0.415, 2.345], [11.272, 13.821, 10.687], [6.856, 12.778, 6.971], [2.508, 10.185, 13.586], [3.728, 3.055, 2.695], [4.489, 1.593, 5.549], [9.538, 11.301, 13.988], [0.563, 1.066, 9.959], [8.374, 0.221, 14.706], [1.345, 12.218, 3.945], [8.11, 2.967, 4.244], [4.959, 6.442, 5.095], [1.84, 4.657, 7.301], [4.829, 4.923, 10.573], [14.176, 9.28, 8.6], [12.139, 4.362, 11.891], [10.115, 7.43, 0.563], [14.615, 3.211, 3.817]], "Te": [[5.482, 7.643, 11.071], [3.767, 6.748, 7.842], [4.142, 13.639, 8.541], [5.799, 5.615, 2.175], [3.296, 2.335, 8.106], [7.711, 12.718, 1.224], [1.396, 10.666, 7.037], [12.425, 7.384, 10.398], [13.997, 7.367, 6.455], [9.195, 1.696, 11.807], [7.53, 9.082, 2.006], [2.853, 12.466, 11.872], [2.829, 7.028, 14.512], [10.934, 8.664, 4.028], [10.371, 3.664, 6.001], [13.78, 11.55, 5.132], [14.544, 9.981, 13.689], [6.116, 3.928, 6.148], [14.72, 0.439, 1.33], [14.297, 2.545, 6.539], [6.164, 1.594, 2.113], [12.235, 2.01, 13.465], [5.327, 12.844, 4.458], [12.081, 12.647, 3.12], [11.569, 11.076, 11.576], [1.549, 8.56, 10.161], [12.72, 5.344, 3.597], [0.254, 4.806, 9.665], [3.064, 1.227, 11.292], [6.205, 14.249, 13.108], [4.608, 9.536, 5.019], [1.51, 0.108, 4.983], [11.368, 10.014, 0.711], [9.351, 12.548, 5.465], [2.364, 4.962, 11.909], [10.427, 1.315, 2.548], [7.082, 0.74, 6.653], [6.698, 9.818, 8.052], [0.216, 3.895, 0.219], [5.704, 10.213, 13.948], [1.745, 5.277, 3.817], [5.971, 3.656, 12.931], [10.857, 13.778, 14.055], [11.97, 2.491, 9.557], [8.324, 13.528, 9.604], [10.906, 10.068, 7.587], [8.869, 7.743, 12.984], [2.108, 1.086, 13.863], [8.71, 5.413, 9.482], [2.776, 12.318, 0.579], [8.997, 4.074, 0.486], [12.586, 13.377, 8.142], [0.957, 9.302, 2.907], [12.491, 6.241, 14.419], [14.125, 14.225, 11.889], [7.741, 6.849, 5.832]]}}, "structure_relaxed_by_dft": {"cubic_cell_side_angstrom": 15.156, "positions_angstrom": {"Sb": [[10.843, 14.984, 6.674], [11.21, 7.752, 6.765], [1.555, 14.183, 8.321], [11.966, 3.642, 1.05], [14.981, 12.629, 1.178], [7.263, 11.392, 10.842], [15.069, 6.17, 1.865], [9.11, 4.865, 12.411], [5.121, 10.67, 1.667], [13.079, 4.67, 8.037], [8.288, 9.544, 4.513], [3.083, 3.783, 14.919], [3.617, 8.285, 2.373], [6.956, 0.55, 10.786], [4.561, 11.245, 9.795], [7.795, 14.506, 3.675], [9.332, 3.081, 8.64], [2.048, 8.618, 5.756], [12.575, 0.343, 4.319], [10.396, 9.499, 10.322], [14.834, 7.614, 12.349], [8.436, 5.586, 3.049], [0.445, 12.518, 10.455], [5.702, 7.35, 14.182], [2.635, 0.249, 2.402], [11.761, 14.164, 10.837], [7.013, 12.936, 6.927], [2.38, 10.208, 13.495], [4.138, 2.912, 2.831], [4.506, 1.694, 5.67], [9.734, 11.562, 14.282], [1.365, 1.425, 9.949], [8.51, 0.123, 14.698], [1.254, 12.189, 3.616], [8.329, 3.03, 4.426], [5.014, 6.608, 5.542], [1.748, 4.934, 7.49], [4.64, 4.833, 11.23], [14.363, 9.458, 8.766], [12.138, 4.497, 12.234], [10.301, 7.554, 0.426], [14.956, 3.143, 4.012]], "Te": [[5.238, 7.621, 11.45], [3.688, 7.01, 8.143], [4.39, 13.823, 8.559], [5.718, 5.481, 2.423], [3.388, 2.685, 8.303], [7.919, 12.863, 1.118], [1.216, 10.909, 7.135], [12.491, 7.523, 10.593], [14.09, 7.564, 6.579], [9.173, 1.747, 12.001], [7.535, 9.007, 1.896], [2.79, 12.627, 11.923], [2.842, 7.196, 14.992], [10.969, 8.693, 4.122], [10.534, 3.875, 6.192], [14.007, 11.904, 5.09], [14.708, 9.975, 13.912], [6.248, 3.998, 6.386], [0.035, 0.297, 1.309], [14.581, 2.636, 6.802], [6.536, 1.606, 2.095], [12.208, 2.124, 13.772], [5.568, 12.943, 4.376], [12.296, 12.965, 3.08], [11.947, 11.408, 11.71], [1.448, 8.694, 10.411], [13.04, 5.346, 3.735], [0.131, 5.032, 9.818], [3.638, 1.121, 11.614], [6.457, 14.149, 13.082], [4.566, 9.739, 5.224], [1.711, 0.64, 5.01], [11.504, 10.197, 0.744], [9.564, 12.698, 5.489], [2.066, 4.768, 12.442], [10.569, 1.466, 2.688], [7.345, 0.669, 6.457], [6.976, 10.059, 8.371], [0.171, 3.738, 0.505], [5.609, 10.269, 14.062], [1.876, 5.159, 3.924], [5.879, 4.086, 13.608], [11.059, 14.035, 14.226], [11.931, 2.694, 9.822], [8.577, 13.622, 9.584], [11.242, 10.398, 7.774], [8.989, 7.837, 13.13], [2.379, 1.06, 14.069], [8.722, 5.608, 9.692], [2.635, 12.236, 0.381], [9.238, 4.29, 0.572], [12.928, 13.803, 8.2], [1.048, 9.406, 3.03], [12.753, 6.328, 14.745], [14.363, 14.554, 12.006], [7.752, 7.132, 5.968]]}}, "structure_as_vasp_had_left_it": {"cubic_cell_side_angstrom": 15.162, "positions_angstrom": {"Sb": [[10.849, 14.999, 6.676], [11.203, 7.755, 6.763], [1.543, 14.155, 8.308], [11.972, 3.641, 1.047], [14.951, 12.642, 1.182], [7.278, 11.404, 10.86], [15.068, 6.184, 1.863], [9.109, 4.86, 12.413], [5.128, 10.698, 1.658], [13.077, 4.68, 8.038], [8.292, 9.559, 4.499], [3.085, 3.786, 14.922], [3.628, 8.301, 2.373], [6.94, 0.552, 10.813], [4.564, 11.248, 9.818], [7.797, 14.513, 3.7], [9.347, 3.053, 8.644], [2.039, 8.608, 5.745], [12.584, 0.352, 4.314], [10.394, 9.494, 10.327], [14.849, 7.622, 12.363], [8.446, 5.601, 3.063], [0.438, 12.501, 10.468], [5.724, 7.352, 14.18], [2.641, 0.256, 2.393], [11.76, 14.178, 10.851], [7.011, 12.933, 6.948], [2.39, 10.214, 13.514], [4.136, 2.938, 2.825], [4.499, 1.712, 5.67], [9.745, 11.562, 14.28], [1.33, 1.396, 9.942], [8.515, 0.12, 14.728], [1.26, 12.2, 3.603], [8.329, 3.027, 4.425], [5.01, 6.61, 5.544], [1.741, 4.911, 7.483], [4.628, 4.837, 11.225], [14.36, 9.455, 8.774], [12.145, 4.498, 12.232], [10.31, 7.555, 0.434], [14.967, 3.143, 4.006]], "Te": [[5.251, 7.626, 11.443], [3.672, 7.013, 8.142], [4.39, 13.824, 8.568], [5.719, 5.502, 2.423], [3.386, 2.66, 8.309], [7.946, 12.857, 1.135], [1.21, 10.91, 7.128], [12.503, 7.522, 10.602], [14.094, 7.555, 6.578], [9.172, 1.752, 12.013], [7.538, 9.004, 1.878], [2.796, 12.632, 11.933], [2.855, 7.193, 14.997], [10.98, 8.703, 4.114], [10.547, 3.87, 6.192], [14.022, 11.906, 5.101], [14.714, 9.999, 13.913], [6.253, 4.008, 6.398], [0.03, 0.309, 1.309], [14.59, 2.639, 6.805], [6.539, 1.614, 2.103], [12.226, 2.118, 13.773], [5.568, 12.928, 4.389], [12.302, 12.97, 3.077], [11.947, 11.409, 11.719], [1.456, 8.703, 10.416], [13.039, 5.344, 3.733], [0.132, 5.027, 9.824], [3.616, 1.113, 11.609], [6.462, 14.14, 13.108], [4.565, 9.742, 5.224], [1.716, 0.638, 5.012], [11.518, 10.204, 0.75], [9.567, 12.7, 5.496], [2.054, 4.779, 12.448], [10.564, 1.466, 2.679], [7.34, 0.67, 6.465], [6.99, 10.07, 8.377], [0.176, 3.739, 0.516], [5.612, 10.275, 14.056], [1.884, 5.175, 3.932], [5.876, 4.076, 13.606], [11.07, 14.044, 14.223], [11.952, 2.685, 9.831], [8.583, 13.641, 9.597], [11.256, 10.406, 7.778], [9.002, 7.848, 13.132], [2.351, 1.061, 14.069], [8.741, 5.594, 9.681], [2.632, 12.252, 0.391], [9.242, 4.313, 0.567], [12.94, 13.821, 8.207], [1.044, 9.411, 3.018], [12.772, 6.333, 14.749], [14.377, 14.562, 12.013], [7.76, 7.142, 5.962]]}}, "notes_on_the_results": {"why_null": "Values of youngs_modulus_gpa, bulk_modulus_gpa and shear_modulus_gpa that aren't known to be sound are left out."}, "run_times": ["melt and quench on a learned NEP in LAMMPS, and an anneal on PET-MAD-S 1.6, 6 runs (98 to 102 atoms): 1,034 to 1,215 s each on 4 vCPUs (AMD EPYC).", "r²SCAN+rVV10 relaxation in our DFT code, 6 runs (98 to 102 atoms): 55 to 194 s each on 8 vCPUs (AMD EPYC).", "r²SCAN optical spectrum and HSE06 levels in our DFT code, 6 runs (98 to 102 atoms): 120 to 310 s each on 16 vCPUs (AMD EPYC, Intel Xeon)."]}